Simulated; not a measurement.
{"series": "A film of a tetragonal (P4mm) perovskite-type crystal (001), 17 cation planes thick, ending in AO, at the polar bulk's lattice, between Au(001) electrodes", "what_changes": "the film", "about": "These values are gathered from the members' own records, and the series may have further members that aren't given here. A pair of members is compared in the methods that have both. The methods disagree on it if two put it in opposite orders, each by more than any stated margin, and it's otherwise too close to tell if one is within that margin. Signs are counted likewise. A percentage is null where the mean size is within the margin. Agreement between methods doesn't show that they're right.", "quantities": [{"quantity": "the electron barrier at the top electrode, with the polarisation pointing towards it, with HSE06's band edges, in eV", "methods_and_checks": ["Each is a shorted, periodic stack at 0 K, relaxed in r²SCAN+rVV10 in VASP from one domain, with interfaces that the learned potential PET-MAD proposed. The other methods are single points on that structure. The electrodes are strained onto the film, by amounts and in cells that can differ between members. An alloy is one ordered arrangement. A stack with an electrode of pure Fe, Co or Ni has collinear spin, and any other has no spin, even if it's magnetic. A barrier is the distance from the Fermi level to the film's band edge, extrapolated to its outermost cations along the straight line of the electrostatic potential at its middle's atoms, whose slope is the field. In a polar (001) fluorite that line is fitted with a tail from each face, which falls to 31% a plane, so its field is the one that the middle would have without the faces' distortions. The values with HSE06's edges are r²SCAN+rVV10's, moved by HSE06's shift of the edge in the film's bulk, so for one bulk their changes are r²SCAN+rVV10's own. These ideal interfaces miss our marks against measured ones, which are rough, oxidised and full of defects. Our 52 barriers with HSE06's edges are a mean of 0.6 eV (28%) off, counting three that we couldn't calculate as wholly wrong, and their changes between electrodes 0.47 eV (94%), with 71% of signs right. In GaN the Fermi level always came out too near the valence band, by up to 1.2 eV. In our own tests, HSE06 in the whole stack differed from its edges alone by a mean of 0.15 eV, and by up to 0.7 (25%). An electrode twice as thick moved two stacks' barriers by up to 0.07 eV (3%), and Quantum ESPRESSO matched VASP's PBEsol barriers to a mean of 0.01 eV (under 1%). Faces of nearly the same energy can have very different barriers, and the search can miss a lower one. Between HfO₂, Hf₀.₅Zr₀.₅O₂ and ZrO₂ on one electrode, beyond the usual shift between those films, 30% of the barriers differed by over 0.25 eV (14% of their mean), and the worst by 2.5 eV, which can reverse the change on switching. So such a difference may come from the face that was found, and not from the film or electrode."], "members": [{"member": "BaTiO₃", "note": "Its cell has 16 Å², with an electrode strained by up to 4%. It has doubts on the k-mesh.", "HSE06's edges on r²SCAN+rVV10's line-up": 1.3}, {"member": "KNbO₃", "note": "Its cell has 16 Å², with an electrode strained by up to 3%. It has doubts on the k-mesh and carriers that may spill into the film in r²SCAN+rVV10.", "HSE06's edges on r²SCAN+rVV10's line-up": 1.65}, {"member": "PbTiO₃", "note": "Its cell has 15 Å², with an electrode strained by up to 6%. It has doubts on the k-mesh and a band edge that may pin a lower method.", "HSE06's edges on r²SCAN+rVV10's line-up": 0.94}, {"member": "PbZr₀.₅Ti₀.₅O₃", "note": "Its cell has 32 Å², with an electrode strained by up to 3%. Symmetry holds its faces, which may be at a saddle point. It has doubts on the k-mesh.", "HSE06's edges on r²SCAN+rVV10's line-up": 1.35}]}, {"quantity": "the electron barrier at the top electrode, with the polarisation pointing towards it, in eV", "methods_and_checks": ["Each is a shorted, periodic stack at 0 K, relaxed in r²SCAN+rVV10 in VASP from one domain, with interfaces that the learned potential PET-MAD proposed. The other methods are single points on that structure. The electrodes are strained onto the film, by amounts and in cells that can differ between members. An alloy is one ordered arrangement. A stack with an electrode of pure Fe, Co or Ni has collinear spin, and any other has no spin, even if it's magnetic. A barrier is the distance from the Fermi level to the film's band edge, extrapolated to its outermost cations along the straight line of the electrostatic potential at its middle's atoms, whose slope is the field. In a polar (001) fluorite that line is fitted with a tail from each face, which falls to 31% a plane, so its field is the one that the middle would have without the faces' distortions. These ideal interfaces miss our marks against measured ones, which are rough, oxidised and full of defects. Our 52 barriers with HSE06's edges are a mean of 0.6 eV (28%) off, counting three that we couldn't calculate as wholly wrong, and their changes between electrodes 0.47 eV (94%), with 71% of signs right. In GaN the Fermi level always came out too near the valence band, by up to 1.2 eV. In our own tests, HSE06 in the whole stack differed from its edges alone by a mean of 0.15 eV, and by up to 0.7 (25%). An electrode twice as thick moved two stacks' barriers by up to 0.07 eV (3%), and Quantum ESPRESSO matched VASP's PBEsol barriers to a mean of 0.01 eV (under 1%). Faces of nearly the same energy can have very different barriers, and the search can miss a lower one. Between HfO₂, Hf₀.₅Zr₀.₅O₂ and ZrO₂ on one electrode, beyond the usual shift between those films, 30% of the barriers differed by over 0.25 eV (14% of their mean), and the worst by 2.5 eV, which can reverse the change on switching. So such a difference may come from the face that was found, and not from the film or electrode."], "members": [{"member": "BaTiO₃", "note": "Its cell has 16 Å², with an electrode strained by up to 4%. It has doubts on the k-mesh.", "r²SCAN+rVV10": 0.91, "PBEsol": 0.74, "LDA": 0.67, "RPBE": 0.76, "TASK": 1.14}, {"member": "KNbO₃", "note": "Its cell has 16 Å², with an electrode strained by up to 3%. It has doubts on the k-mesh and carriers that may spill into the film in r²SCAN+rVV10.", "r²SCAN+rVV10": 1.43, "PBEsol": 1.14, "RPBE": 1.21, "TASK": 1.78}, {"member": "PbTiO₃", "note": "Its cell has 15 Å², with an electrode strained by up to 6%. It has doubts on the k-mesh and a band edge that may pin a lower method.", "r²SCAN+rVV10": 0.42, "PBEsol": 0.31, "LDA": 0.25, "RPBE": 0.31, "TASK": 0.5}, {"member": "PbZr₀.₅Ti₀.₅O₃", "note": "Its cell has 32 Å², with an electrode strained by up to 3%. Symmetry holds its faces, which may be at a saddle point. It has doubts on the k-mesh.", "r²SCAN+rVV10": 1.04, "PBEsol": 0.84, "LDA": 0.78, "RPBE": 0.86, "TASK": 1.22}]}, {"quantity": "the electron barrier at the top electrode, with the polarisation pointing away from it, with HSE06's band edges, in eV", "methods_and_checks": ["Each is a shorted, periodic stack at 0 K, relaxed in r²SCAN+rVV10 in VASP from one domain, with interfaces that the learned potential PET-MAD proposed. The other methods are single points on that structure. The electrodes are strained onto the film, by amounts and in cells that can differ between members. An alloy is one ordered arrangement. A stack with an electrode of pure Fe, Co or Ni has collinear spin, and any other has no spin, even if it's magnetic. A barrier is the distance from the Fermi level to the film's band edge, extrapolated to its outermost cations along the straight line of the electrostatic potential at its middle's atoms, whose slope is the field. In a polar (001) fluorite that line is fitted with a tail from each face, which falls to 31% a plane, so its field is the one that the middle would have without the faces' distortions. The values with HSE06's edges are r²SCAN+rVV10's, moved by HSE06's shift of the edge in the film's bulk, so for one bulk their changes are r²SCAN+rVV10's own. These ideal interfaces miss our marks against measured ones, which are rough, oxidised and full of defects. Our 52 barriers with HSE06's edges are a mean of 0.6 eV (28%) off, counting three that we couldn't calculate as wholly wrong, and their changes between electrodes 0.47 eV (94%), with 71% of signs right. In GaN the Fermi level always came out too near the valence band, by up to 1.2 eV. In our own tests, HSE06 in the whole stack differed from its edges alone by a mean of 0.15 eV, and by up to 0.7 (25%). An electrode twice as thick moved two stacks' barriers by up to 0.07 eV (3%), and Quantum ESPRESSO matched VASP's PBEsol barriers to a mean of 0.01 eV (under 1%). Faces of nearly the same energy can have very different barriers, and the search can miss a lower one. Between HfO₂, Hf₀.₅Zr₀.₅O₂ and ZrO₂ on one electrode, beyond the usual shift between those films, 30% of the barriers differed by over 0.25 eV (14% of their mean), and the worst by 2.5 eV, which can reverse the change on switching. So such a difference may come from the face that was found, and not from the film or electrode."], "members": [{"member": "BaTiO₃", "note": "Its cell has 16 Å², with an electrode strained by up to 4%. It has doubts on the k-mesh.", "HSE06's edges on r²SCAN+rVV10's line-up": 1.79}, {"member": "KNbO₃", "note": "Its cell has 16 Å², with an electrode strained by up to 3%. It has doubts on the k-mesh and carriers that may spill into the film in r²SCAN+rVV10.", "HSE06's edges on r²SCAN+rVV10's line-up": 2.08}, {"member": "PbTiO₃", "note": "Its cell has 15 Å², with an electrode strained by up to 6%. It has doubts on the k-mesh and a band edge that may pin a lower method.", "HSE06's edges on r²SCAN+rVV10's line-up": 2.06}, {"member": "PbZr₀.₅Ti₀.₅O₃", "note": "Its cell has 32 Å², with an electrode strained by up to 3%. Symmetry holds its faces, which may be at a saddle point. It has doubts on the k-mesh.", "HSE06's edges on r²SCAN+rVV10's line-up": 2.51}]}, {"quantity": "the electron barrier at the top electrode, with the polarisation pointing away from it, in eV", "methods_and_checks": ["Each is a shorted, periodic stack at 0 K, relaxed in r²SCAN+rVV10 in VASP from one domain, with interfaces that the learned potential PET-MAD proposed. The other methods are single points on that structure. The electrodes are strained onto the film, by amounts and in cells that can differ between members. An alloy is one ordered arrangement. A stack with an electrode of pure Fe, Co or Ni has collinear spin, and any other has no spin, even if it's magnetic. A barrier is the distance from the Fermi level to the film's band edge, extrapolated to its outermost cations along the straight line of the electrostatic potential at its middle's atoms, whose slope is the field. In a polar (001) fluorite that line is fitted with a tail from each face, which falls to 31% a plane, so its field is the one that the middle would have without the faces' distortions. These ideal interfaces miss our marks against measured ones, which are rough, oxidised and full of defects. Our 52 barriers with HSE06's edges are a mean of 0.6 eV (28%) off, counting three that we couldn't calculate as wholly wrong, and their changes between electrodes 0.47 eV (94%), with 71% of signs right. In GaN the Fermi level always came out too near the valence band, by up to 1.2 eV. In our own tests, HSE06 in the whole stack differed from its edges alone by a mean of 0.15 eV, and by up to 0.7 (25%). An electrode twice as thick moved two stacks' barriers by up to 0.07 eV (3%), and Quantum ESPRESSO matched VASP's PBEsol barriers to a mean of 0.01 eV (under 1%). Faces of nearly the same energy can have very different barriers, and the search can miss a lower one. Between HfO₂, Hf₀.₅Zr₀.₅O₂ and ZrO₂ on one electrode, beyond the usual shift between those films, 30% of the barriers differed by over 0.25 eV (14% of their mean), and the worst by 2.5 eV, which can reverse the change on switching. So such a difference may come from the face that was found, and not from the film or electrode."], "members": [{"member": "BaTiO₃", "note": "Its cell has 16 Å², with an electrode strained by up to 4%. It has doubts on the k-mesh.", "r²SCAN+rVV10": 1.4, "PBEsol": 1.18, "RPBE": 1.23, "TASK": 1.69}, {"member": "KNbO₃", "note": "Its cell has 16 Å², with an electrode strained by up to 3%. It has doubts on the k-mesh and carriers that may spill into the film in r²SCAN+rVV10.", "r²SCAN+rVV10": 1.85, "PBEsol": 1.47, "LDA": 1.46, "RPBE": 1.56, "TASK": 2.23}, {"member": "PbTiO₃", "note": "Its cell has 15 Å², with an electrode strained by up to 6%. It has doubts on the k-mesh and a band edge that may pin a lower method.", "r²SCAN+rVV10": 1.53, "PBEsol": 1.31, "LDA": 1.26, "TASK": 1.89}, {"member": "PbZr₀.₅Ti₀.₅O₃", "note": "Its cell has 32 Å², with an electrode strained by up to 3%. Symmetry holds its faces, which may be at a saddle point. It has doubts on the k-mesh.", "r²SCAN+rVV10": 2.21, "PBEsol": 1.93, "LDA": 1.88, "RPBE": 1.99, "TASK": 2.58}]}, {"quantity": "the upward polarisation in the film's middle, as a share of the bulk's at the same strain, after relaxing from the upward state", "methods_and_checks": ["Each is a shorted, periodic stack at 0 K, relaxed in r²SCAN+rVV10 in VASP from one domain, with interfaces that the learned potential PET-MAD proposed. The other methods are single points on that structure. The electrodes are strained onto the film, by amounts and in cells that can differ between members. An alloy is one ordered arrangement. A stack with an electrode of pure Fe, Co or Ni has collinear spin, and any other has no spin, even if it's magnetic. The barriers' changes on switching also miss our mark. Eight are a mean of 0.7 eV (130%) from measured ones, which is worse than guessing no change. SrRuO₃'s screening length on BaTiO₃ is 2.1 and 3.4 times two measured ones. An electrode twice as thick moved two stacks' changes by 0.05 eV (14 and 10%). Faces of nearly the same energy can have very different barriers, and the search can miss a lower one. Between HfO₂, Hf₀.₅Zr₀.₅O₂ and ZrO₂ on one electrode, beyond the usual shift between those films, 30% of the barriers differed by over 0.25 eV (14% of their mean), and the worst by 2.5 eV, which can reverse the change on switching. So such a difference may come from the face that was found, and not from the film or electrode."], "members": [{"member": "BaTiO₃", "note": "Its cell has 16 Å², with an electrode strained by up to 4%. It has doubts on the k-mesh.", "r²SCAN+rVV10": 0.82}, {"member": "KNbO₃", "note": "Its cell has 16 Å², with an electrode strained by up to 3%. It has doubts on the k-mesh and carriers that may spill into the film in r²SCAN+rVV10.", "r²SCAN+rVV10": 0.85}, {"member": "PbTiO₃", "note": "Its cell has 15 Å², with an electrode strained by up to 6%. It has doubts on the k-mesh and a band edge that may pin a lower method.", "r²SCAN+rVV10": 0.74}, {"member": "PbZr₀.₅Ti₀.₅O₃", "note": "Its cell has 32 Å², with an electrode strained by up to 3%. Symmetry holds its faces, which may be at a saddle point. It has doubts on the k-mesh.", "r²SCAN+rVV10": 0.89}]}, {"quantity": "the top electrode's electron barrier with the polarisation pointing away from it, less that with it pointing towards it, in eV", "methods_and_checks": ["Each is a shorted, periodic stack at 0 K, relaxed in r²SCAN+rVV10 in VASP from one domain, with interfaces that the learned potential PET-MAD proposed. The other methods are single points on that structure. The electrodes are strained onto the film, by amounts and in cells that can differ between members. An alloy is one ordered arrangement. A stack with an electrode of pure Fe, Co or Ni has collinear spin, and any other has no spin, even if it's magnetic. A barrier is the distance from the Fermi level to the film's band edge, extrapolated to its outermost cations along the straight line of the electrostatic potential at its middle's atoms, whose slope is the field. In a polar (001) fluorite that line is fitted with a tail from each face, which falls to 31% a plane, so its field is the one that the middle would have without the faces' distortions. A cubic electrode on a perovskite starts from one registry in both polarities, and otherwise each polarity has its own lowest interfaces. A change in their bonding can outweigh the imperfect screening, and reverse the sign. The barriers' changes on switching also miss our mark. Eight are a mean of 0.7 eV (130%) from measured ones, which is worse than guessing no change. SrRuO₃'s screening length on BaTiO₃ is 2.1 and 3.4 times two measured ones. An electrode twice as thick moved two stacks' changes by 0.05 eV (14 and 10%). Faces of nearly the same energy can have very different barriers, and the search can miss a lower one. Between HfO₂, Hf₀.₅Zr₀.₅O₂ and ZrO₂ on one electrode, beyond the usual shift between those films, 30% of the barriers differed by over 0.25 eV (14% of their mean), and the worst by 2.5 eV, which can reverse the change on switching. So such a difference may come from the face that was found, and not from the film or electrode."], "members": [{"member": "BaTiO₃", "note": "Its cell has 16 Å², with an electrode strained by up to 4%. It has doubts on the k-mesh.", "r²SCAN+rVV10": 0.49, "PBEsol": 0.43, "LDA": 0.46, "RPBE": 0.48, "TASK": 0.54}, {"member": "KNbO₃", "note": "Its cell has 16 Å², with an electrode strained by up to 3%. It has doubts on the k-mesh and carriers that may spill into the film in r²SCAN+rVV10.", "r²SCAN+rVV10": 0.42, "PBEsol": 0.33, "LDA": 0.36, "RPBE": 0.35, "TASK": 0.45}, {"member": "PbTiO₃", "note": "Its cell has 15 Å², with an electrode strained by up to 6%. It has doubts on the k-mesh and a band edge that may pin a lower method.", "r²SCAN+rVV10": 1.12, "PBEsol": 1.0, "LDA": 1.01, "RPBE": 1.05, "TASK": 1.39}, {"member": "PbZr₀.₅Ti₀.₅O₃", "note": "Its cell has 32 Å², with an electrode strained by up to 3%. Symmetry holds its faces, which may be at a saddle point. It has doubts on the k-mesh."}]}, {"quantity": "the top electrode's effective screening length, in Å", "methods_and_checks": ["Each is a shorted, periodic stack at 0 K, relaxed in r²SCAN+rVV10 in VASP from one domain, with interfaces that the learned potential PET-MAD proposed. The other methods are single points on that structure. The electrodes are strained onto the film, by amounts and in cells that can differ between members. An alloy is one ordered arrangement. A stack with an electrode of pure Fe, Co or Ni has collinear spin, and any other has no spin, even if it's magnetic. A barrier is the distance from the Fermi level to the film's band edge, extrapolated to its outermost cations along the straight line of the electrostatic potential at its middle's atoms, whose slope is the field. In a polar (001) fluorite that line is fitted with a tail from each face, which falls to 31% a plane, so its field is the one that the middle would have without the faces' distortions. The effective screening length is ε₀ times the barrier's change on switching, over the displacement field's. A cubic electrode on a perovskite starts from one registry in both polarities, and otherwise each polarity has its own lowest interfaces. A change in their bonding can outweigh the imperfect screening, and reverse the sign. The barriers' changes on switching also miss our mark. Eight are a mean of 0.7 eV (130%) from measured ones, which is worse than guessing no change. SrRuO₃'s screening length on BaTiO₃ is 2.1 and 3.4 times two measured ones. An electrode twice as thick moved two stacks' changes by 0.05 eV (14 and 10%). Faces of nearly the same energy can have very different barriers, and the search can miss a lower one. Between HfO₂, Hf₀.₅Zr₀.₅O₂ and ZrO₂ on one electrode, beyond the usual shift between those films, 30% of the barriers differed by over 0.25 eV (14% of their mean), and the worst by 2.5 eV, which can reverse the change on switching. So such a difference may come from the face that was found, and not from the film or electrode."], "members": [{"member": "BaTiO₃", "note": "Its cell has 16 Å², with an electrode strained by up to 4%. It has doubts on the k-mesh.", "r²SCAN+rVV10": 0.079}, {"member": "KNbO₃", "note": "Its cell has 16 Å², with an electrode strained by up to 3%. It has doubts on the k-mesh and carriers that may spill into the film in r²SCAN+rVV10.", "r²SCAN+rVV10": 0.06}, {"member": "PbTiO₃", "note": "Its cell has 15 Å², with an electrode strained by up to 6%. It has doubts on the k-mesh and a band edge that may pin a lower method.", "r²SCAN+rVV10": 0.075}, {"member": "PbZr₀.₅Ti₀.₅O₃", "note": "Its cell has 32 Å², with an electrode strained by up to 3%. Symmetry holds its faces, which may be at a saddle point. It has doubts on the k-mesh."}]}, {"quantity": "the field along the polarisation, in MV/cm", "methods_and_checks": ["Each is a shorted, periodic stack at 0 K, relaxed in r²SCAN+rVV10 in VASP from one domain, with interfaces that the learned potential PET-MAD proposed. The other methods are single points on that structure. The electrodes are strained onto the film, by amounts and in cells that can differ between members. An alloy is one ordered arrangement. A stack with an electrode of pure Fe, Co or Ni has collinear spin, and any other has no spin, even if it's magnetic. A barrier is the distance from the Fermi level to the film's band edge, extrapolated to its outermost cations along the straight line of the electrostatic potential at its middle's atoms, whose slope is the field. In a polar (001) fluorite that line is fitted with a tail from each face, which falls to 31% a plane, so its field is the one that the middle would have without the faces' distortions. A cubic electrode on a perovskite starts from one registry in both polarities, and otherwise each polarity has its own lowest interfaces. A change in their bonding can outweigh the imperfect screening, and reverse the sign. The barriers' changes on switching also miss our mark. Eight are a mean of 0.7 eV (130%) from measured ones, which is worse than guessing no change. SrRuO₃'s screening length on BaTiO₃ is 2.1 and 3.4 times two measured ones. An electrode twice as thick moved two stacks' changes by 0.05 eV (14 and 10%). Faces of nearly the same energy can have very different barriers, and the search can miss a lower one. Between HfO₂, Hf₀.₅Zr₀.₅O₂ and ZrO₂ on one electrode, beyond the usual shift between those films, 30% of the barriers differed by over 0.25 eV (14% of their mean), and the worst by 2.5 eV, which can reverse the change on switching. So such a difference may come from the face that was found, and not from the film or electrode."], "members": [{"member": "BaTiO₃", "note": "Its cell has 16 Å², with an electrode strained by up to 4%. It has doubts on the k-mesh.", "r²SCAN+rVV10": -1.52, "PBEsol": -1.35, "LDA": -1.43, "RPBE": -1.49, "TASK": -1.69}, {"member": "KNbO₃", "note": "Its cell has 16 Å², with an electrode strained by up to 3%. It has doubts on the k-mesh and carriers that may spill into the film in r²SCAN+rVV10.", "r²SCAN+rVV10": -1.33, "PBEsol": -1.05, "LDA": -1.12, "RPBE": -1.11, "TASK": -1.4}, {"member": "PbTiO₃", "note": "Its cell has 15 Å², with an electrode strained by up to 6%. It has doubts on the k-mesh and a band edge that may pin a lower method.", "r²SCAN+rVV10": -3.44, "PBEsol": -3.07, "LDA": -3.12, "RPBE": -3.25, "TASK": -4.29}, {"member": "PbZr₀.₅Ti₀.₅O₃", "note": "Its cell has 32 Å², with an electrode strained by up to 3%. Symmetry holds its faces, which may be at a saddle point. It has doubts on the k-mesh."}]}]}